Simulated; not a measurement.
{"formula": "AgBSe2", "space_group": "P-1", "property": "Bader charges", "method": {"name": "r²SCAN+rVV10, with Bader's analysis of the density", "program": "our DFT code", "known_error": "In our tests on over 100 crystals, our DFT code's and VASP's mean charges of an element differed by 0.01 e in the median, and by about 0.3 e at most, in perchlorates, where our DFT code's match a calculation with all the electrons."}, "notes": ["Sites are numbered by element in the order of the structure's list, and are given only where an element's atoms differ by 0.05 e or more.", "A Bader charge is not an oxidation state: in a salt it's usually smaller, and in an alloy it also counts how the atoms share the space.", "Our own script averages the atoms' charges, and gives any maximum of the density on a bond between two like atoms of a non-metal or metalloid to those atoms.", "The remaining notes are on the crystal's structure and ground state.", "r²SCAN+rVV10 puts Cu's and Ag's filled d levels too high, so such a compound's gap is typically 0.6 to 1.1 eV too narrow, and can close."], "caution": "The crystal's structure or ground state is in some doubt; see the notes after the results.", "structure": {"cell": {"a": 5.354, "b": 5.692, "c": 6.169, "alpha": 93.74, "beta": 90.78, "gamma": 100.59}, "sites": [["Ag", "2i", 0.1284, 0.3733, 0.1389], ["B", "2i", 0.1253, 0.1866, 0.5978], ["Se", "2i", 0.2178, -0.0046, 0.3367], ["Se", "2i", 0.3028, 0.4732, 0.7438]], "relaxed_in": "r²SCAN+rVV10", "starting_structure": "a calculated one from the Alexandria database"}, "values": {"mean_charges_e": {"Ag": 0.35, "B": 0.93, "Se": -0.64}, "charges_of_unlike_sites_e": {"Se1": -0.59, "Se2": -0.69}, "mean_basin_volumes_Å3": {"Ag": 22.4, "B": 8.2, "Se": 30.4}}, "ground_state": {"method": "r²SCAN+rVV10", "program": "our DFT code", "energy_above_hull_meV_per_atom": 126, "magnetic_order": "none"}, "notes_on_the_results": {"notes": ["The remaining notes are on the crystal's structure and ground state.", "Another structure of this formula, one built by analogy with a form of CuBSe₂, in space group I-42d, lies 81 meV per atom below the crystal."]}, "run_times": {"this_property": ["Our DFT code, r²SCAN+rVV10 single point with Bader charges (8 atoms, 210 k-points): 8 s on 16 vCPUs (AMD EPYC)."]}}